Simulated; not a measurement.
{"formula": "MgPdPtZn", "space_group": "I-4m2", "property": "optical response and colour of a metal", "method": {"name": "r²SCAN", "program": "dft", "known_error": "In our tests on 21 metals, its reflectance near 633 nm missed the measured one by 4 percentage points in the median, but by 19 to 28 in copper, TiN and AuAl₂, and in an earlier test by 38 in VN."}, "notes": ["The spectrum is that of independent particles, without local fields or spin–orbit coupling. The free electrons' damping isn't calculated, but taken as 0.1 eV. The transitions between bands are smeared by 0.1 eV, and their lifetimes, which would smooth peaks and dips, are left out.", "A reflectance is a flat surface's at normal incidence, and the colour is that of its mirror reflection in daylight. They and ε are means over polarisations. The film is free-standing and has that mean ε, and the sunlight is AM1.5G. The sphere is far smaller than the wavelength, and a value for a range is a mean over photon energy.", "The lowest plasmon is taken as the first energy at which ε₁ rises through zero with an ε₂ under 2, or under 5 if that zero is sharp. The strongest peak of energy loss can lie far higher. Over 8 eV ε₁ often grazes zero, so the plasmon can be many eV wide, and another zero could have counted. Its energy hasn't been tested against measurement."], "structure": {"cell": {"a": 4.143, "c": 6.843}, "sites": [["Mg", "2a", 0, 0, 0], ["Pd", "2c", 0, 0.5, 0.25], ["Pt", "2d", 0, 0.5, 0.75], ["Zn", "2b", 0, 0, 0.5]], "relaxed_in": "r²SCAN", "starting_structure": "a calculated one from the Open Quantum Materials Database"}, "values": {"unscreened_plasma_energy_of_free_electrons_eV": 6.93, "least_unscreened_plasma_energy_over_polarisations_eV": 5.98, "polarisation_of_plasmon_and_onset": "along c", "lowest_plasmon_eV": 15.99, "interband_onset_eV": null, "reflectance_percent": {"450 nm": 54, "550 nm": 60, "633 nm": 65, "650 nm": 66}, "permittivity_at_633_nm": {"ε1": -8.8, "ε2": 14}, "interband_ε2": {"0.5 eV": 18, "0.75 eV": 33, "1 eV": 27, "1.25 eV": 20, "1.5 eV": 16, "2 eV": 13, "3 eV": 8.8, "5 eV": 5.4}, "plasmonic_quality_−ε1/ε2_at_633_nm": 0.63, "colour_CIELAB": {"L*": 82, "a*": 1, "b*": 6, "C*": 6}, "sunlight_absorbed_by_an_opaque_piece_percent": 31, "daylight_through_a_10_nm_film_percent": 33, "width_of_hyperbolic_range_eV": 0.0, "absorption_of_a_small_sphere_in_water_um2_per_um3": {"400 to 700 nm": 23, "700 to 1350 nm": 4.4}, "mean_interband_ε2_from_800_to_2500_nm": 24}, "ground_state": {"method": "r²SCAN", "program": "dft", "energy_above_hull_meV_per_atom": 19, "magnetic_order": "none"}, "notes_on_the_results": {"notes": ["The free electrons' plasma energy is 6.93 eV (6.0 across c and 8.5 along c). The plasmon is given for light polarised along c, where the crystal conducts best. That polarisation's ε₁ first rises through zero at 7.92 eV, but with an ε₂ of 2.5 that is too damped to count as a plasmon. With such a loss a zero counts only if its width is under a fifth of its energy, and this one's width is 3.21 eV. The lowest zero that is sharp, or has little loss, is the plasmon at 15.99 eV.", "Up to 8 eV, the mean ε₂ of the transitions between bands has a local peak of 32 at 0.8 eV. For light polarised along c, the ε₂ of the transitions between bands is already over 1 at 0.3 eV, the lowest energy that is looked at, so no onset is given. A clear window, in which it stays under 1 just above the plasmon, is looked for only where the plasmon lies under 5 eV.", "At 633 nm, by axis, ε is −6.2 + 16i across c and −14 + 9.2i along c. Depending on the polarisation, it reflects 59% across c and 77% along c, a contrast of 18 points.", "The absorption of a small sphere of it in water has no strong, clear peak between 0.5 and 5 eV, but rises to 77 μm² per μm³ by 5 eV. The sphere's plasmon needs ε₁ near −3.5 and a small ε₂.", "From 7.22 eV to 7.92 eV, ε₁ is negative for one polarisation and positive for another, and that is the widest of several such stretches. But to count as hyperbolic it has to be larger in size than ε₂ in both, and no such range is 0.05 eV wide. Within that stretch it comes nearest at 7.69 eV, where ε is 0.33 + 3.4i across c and −0.27 + 2.7i along c."]}, "run_times": {"this_property": ["r²SCAN single point with independent-particle optics (4 atoms, 1,024 k-points, 60 bands, k·p interpolation between the k-points): 49 s on 4 vCPUs (AMD EPYC)."]}}